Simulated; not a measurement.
{"formula": "Ag12GaAl3", "space_group": "P4/mmm", "property": "optical response and colour of a metal", "method": {"name": "r²SCAN", "program": "dft", "known_error": "In our tests on 21 metals, its reflectance near 633 nm missed the measured one by 4 percentage points in the median, but by 19 to 28 in copper, TiN and AuAl₂, and in an earlier test by 38 in VN."}, "notes": ["The spectrum is that of independent particles, without local fields or spin–orbit coupling. The free electrons' damping isn't calculated, but taken as 0.1 eV. The transitions between bands are smeared by 0.1 eV, and their lifetimes, which would smooth peaks and dips, are left out.", "A reflectance is a flat surface's at normal incidence, and the colour is that of its mirror reflection in daylight. They and ε are means over polarisations. The film is free-standing and has that mean ε, and the sunlight is AM1.5G. The sphere is far smaller than the wavelength, and a value for a range is a mean over photon energy.", "r²SCAN puts the filled d bands of Ag too high, so any transitions from them begin too low, in a true metal by some tenths of an eV.", "The lowest plasmon is taken as the first energy at which ε₁ rises through zero with an ε₂ under 2, or under 5 if that zero is sharp."], "structure": {"cell": {"a": 4.052, "c": 16.283}, "sites": [["Ag", "1a", 0, 0, 0], ["Ag", "1b", 0, 0, 0.5], ["Ag", "2g", 0, 0, 0.2506], ["Ag", "4i", 0, 0.5, 0.1265], ["Ag", "4i", 0, 0.5, 0.3753], ["Ga", "1c", 0.5, 0.5, 0], ["Al", "1d", 0.5, 0.5, 0.5], ["Al", "2h", 0.5, 0.5, 0.251]], "relaxed_in": "r²SCAN", "starting_structure": "a calculated one from the Alexandria database"}, "values": {"unscreened_plasma_energy_of_free_electrons_eV": 7.87, "least_unscreened_plasma_energy_over_polarisations_eV": 7.78, "polarisation_of_plasmon_and_onset": "none, as they are those of the mean ε", "lowest_plasmon_eV": null, "interband_onset_eV": null, "reflectance_percent": {"450 nm": 68, "550 nm": 78, "633 nm": 81, "650 nm": 81}, "permittivity_at_633_nm": {"ε1": -18, "ε2": 10}, "interband_ε2": {"0.5 eV": 29, "0.75 eV": 32, "1 eV": 12, "1.25 eV": 9.3, "1.5 eV": 11, "2 eV": 8.6, "3 eV": 5.5, "5 eV": 4.2}, "plasmonic_quality_−ε1/ε2_at_633_nm": 1.8, "colour_CIELAB": {"L*": 91, "a*": -1, "b*": 9, "C*": 9}, "sunlight_absorbed_by_an_opaque_piece_percent": 18, "daylight_through_a_10_nm_film_percent": 37, "width_of_hyperbolic_range_eV": 0.0, "absorption_of_a_small_sphere_in_water_um2_per_um3": {"400 to 700 nm": 26, "700 to 1350 nm": 2.1}, "mean_interband_ε2_from_800_to_2500_nm": 18}, "ground_state": {"method": "r²SCAN", "program": "dft", "energy_above_hull_meV_per_atom": 49, "magnetic_order": "none"}, "notes_on_the_results": {"notes": ["The free electrons' plasma energy is 7.87 eV (7.9 across c and 7.8 along c). The mean ε₁ first rises through zero at 8.62 eV, but with an ε₂ of 2.2 that is too damped to count as a plasmon. With such a loss a zero counts only if its width is under a fifth of its energy, and this one's width is more than that energy. The mean ε has no plasmon up to 22 eV.", "Up to 8 eV, the mean ε₂ of the transitions between bands has a local peak of 6.4 at 3.2 eV. It is already over 1 at 0.3 eV, the lowest energy that is looked at, so no onset is given.", "The absorption of a small sphere of it in water has no strong, clear peak between 0.5 and 5 eV, but rises to 95 μm² per μm³ by 5 eV. The sphere's plasmon needs ε₁ near −3.5 and a small ε₂."]}, "run_times": {"this_property": ["r²SCAN single point with independent-particle optics (16 atoms, 256 k-points, 128-point k-mesh for the optics, 210 bands, k·p interpolation between the k-points): 4.1 min on 4 vCPUs (Intel Xeon)."]}}